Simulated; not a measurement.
{"material": "amorphous SiO₂/largely crystalline HfO₂ with an oxide layer of 50% Al and 50% W", "family": "dipole layers between amorphous silica and largely crystalline hafnia", "design": {"dopant": "Al", "codopant": "W", "share": 50}, "added_cations_1e14_per_cm2": {"Al": 3.63, "W": 3.63}, "method": "Learned potentials made this structure. NEP89 quenched the two films, and PET-MAD relaxed them, and then, with every mass set to 25 u, melted the middle of the stack at 5000 K, held it at 3200 K for 4.5 ps, cooled it to 1400 K in 9 ps and then to 100 K, and relaxed it. r²SCAN at 500 eV (PAW, Γ point, dipole correction) then relaxed it for up to 12 steps, towards 0.12 eV/Å. Atoms tagged 0 stayed where the potentials put them, and those tagged 2 moved as one body. The undoped stacks' and crystalline oxides' values were calculated beforehand in the DFT code, with the same PAW files. A threshold shift is the vacuum step of a blank, which is the same stack with a layer of HfO₂, less this stack's.", "check_against_measurements": "This method missed its check: for six elements, differences between mean shifts were 0.32 V off, where 0.25 was allowed and predicting no change gives 0.44. That supports a large change's direction, and not its size. The other quantities are unchecked. Measured with Al alone, in other stacks: +40 mV for each 10¹⁴/cm² (Suarez-Segovia et al., IEEE Electron Device Letters), and +0.12 V for 0.56 nm of its oxide (Zheng et al., IEEE Transactions on Electron Devices, 2022). No measured shift was compared for W.", "limits": "There is no silicon channel, gate metal or fixed charge, and the layer was put at the interface by hand. The potentials have no explicit long-range electrostatics. PET-MAD's energies favour large dipoles more than r²SCAN's do, so it probably exaggerates differences between layers. The slab's free faces can set its gap. The melt's height is fixed by an assumed volume for each oxide, which the added thickness mostly repeats.", "note": "This is one small glass. Its step scatters from glass to glass by 0.6 to 1.2 V, depending on the layer, so only the mean of many is a prediction. A state's shares are as the DFT code divides it among the atoms, and another division would give other shares.", "zero_of_the_shifts": "The blank only adds HfO₂ to HfO₂, which should shift nothing, yet its vacuum step lies 0.26 ± 0.05 V from that of the stack with no layer, for an unknown cause. So the zero of these shifts is unsure by about that much, and those from the blank were mostly more negative than the measured ones.", "threshold_shift_of_all_cells_V": {"mean": 0.095, "standard_error": 0.073, "cells": 124, "mean_from_the_stack_with_no_layer": 0.362}, "r2SCAN": {"vacuum_step_hafnia_less_silica_eV": -1.363, "slab_gap_eV": 3.361, "highest_filled_state_shares": {"O": 0.95, "Si": 0.0, "Hf": 0.05, "Al": 0.0, "W": 0.0}, "lowest_empty_state_shares": {"O": 0.41, "Si": 0.01, "Hf": 0.03, "Al": 0.01, "W": 0.54}, "threshold_shift_V": 0.068, "largest_force_left_eV_per_angstrom": 0.06, "dopants": {"Al": {"effective_coordination_number": 3.91, "oxygen_bond_angstrom": 1.777, "share_of_its_oxygens_on_Si": 0.47, "share_of_its_oxygens_on_Hf": 0.27}, "W": {"effective_coordination_number": 4.08, "oxygen_bond_angstrom": 1.818, "share_of_its_oxygens_on_Si": 0.22, "share_of_its_oxygens_on_Hf": 0.44}}, "Si_O_Si_bridges": 43, "oxygens_on_one_Si": 10, "O_O_bonds": 0}, "structure_from_the_learned_potentials": {"cell_angstrom": [10.5, 10.5, 29.0], "elements": "O O Si O O O O Si O O O Si O O O Si O Si Si O O O O O O O Si O Si Si O O O Si O O Si O Si O Si O O O O Si O O Si O Si O O O O Si O O Si O O Si Si O O Si Si O Si Si O O O O Hf O O O O O O O O O Hf Hf O Hf Hf O O Hf O Hf O O O Hf O Hf Hf O O O O O O Hf Hf O O O Hf Hf O O Hf O Hf O O Hf O O O Hf O O O O Hf Hf O Hf O O O Hf O O O O Hf Hf O Al O W O W O O O Al O O O O O O O W O Al O W O O O Al", "tags": "10001001100001100100101100100110101011111001100111110011100001001111001122121112221222121112211211212121222122111212121122221221111222112111212111111111111111111111111111", "positions_angstrom": [[6.441, 9.138, 9.695], [10.329, 9.98, 5.229], [3.38, 1.358, 5.932], [6.757, 5.049, 8.126], [0.772, 9.54, 9.75], [6.169, 8.656, 5.428], [4.841, 9.188, 7.611], [3.684, 9.398, 11.642], [7.958, 4.925, 12.894], [3.032, 5.545, 5.004], [8.821, 7.913, 5.305], [7.364, 7.682, 5.972], [7.902, 3.769, 6.157], [7.659, 6.892, 9.906], [3.468, 1.996, 10.324], [0.332, 0.782, 6.047], [10.494, 8.426, 7.337], [4.299, 2.069, 8.899], [10.331, 9.633, 8.426], [9.469, 2.91, 8.153], [9.282, 4.438, 10.555], [4.723, 3.605, 8.753], [2.68, 5.73, 15.914], [5.439, 0.913, 9.057], [10.488, 4.592, 6.449], [1.016, 7.548, 5.038], [10.187, 3.593, 9.471], [3.54, 8.05, 5.666], [9.413, 3.357, 6.592], [5.481, 8.324, 13.77], [9.998, 3.119, 12.649], [0.295, 0.471, 7.651], [0.384, 2.4, 10.302], [10.304, 8.426, 5.707], [4.648, 8.341, 12.378], [1.853, 0.997, 5.611], [0.669, 9.53, 11.362], [8.652, 7.09, 17.812], [3.45, 1.817, 11.933], [4.971, 6.391, 9.328], [0.459, 2.032, 11.884], [9.912, 2.078, 5.725], [6.963, 6.157, 5.668], [6.142, 4.753, 10.81], [0.844, 4.626, 8.927], [3.625, 4.202, 5.77], [1.872, 6.428, 7.169], [2.125, 9.128, 11.925], [7.663, 8.314, 9.086], [3.901, 9.452, 10.048], [6.483, 5.805, 9.545], [0.097, 0.442, 11.958], [3.558, 1.579, 7.539], [3.666, 2.724, 5.08], [3.594, 4.702, 11.4], [5.133, 9.809, 9.068], [3.977, 0.342, 12.302], [4.324, 0.111, 5.465], [2.386, 6.914, 5.685], [5.187, 4.408, 6.137], [7.48, 7.823, 7.572], [10.358, 7.349, 13.242], [4.714, 9.126, 6.01], [2.556, 3.998, 6.993], [10.254, 8.339, 11.968], [9.379, 4.575, 12.198], [6.973, 5.469, 14.078], [1.967, 2.156, 12.465], [6.7, 4.818, 6.514], [1.29, 4.928, 7.405], [10.3, 5.826, 12.699], [8.874, 9.39, 9.102], [6.43, 5.678, 23.932], [1.18, 8.432, 22.171], [2.96, 3.299, 18.761], [1.172, 5.705, 21.98], [6.351, 10.384, 20.217], [4.421, 4.67, 18.374], [6.47, 4.552, 20.284], [4.684, 8.434, 22.16], [4.682, 0.459, 21.975], [6.43, 0.428, 23.927], [10.414, 1.935, 15.731], [2.928, 5.68, 23.926], [9.933, 9.552, 22.469], [8.178, 1.715, 23.564], [2.825, 4.468, 20.373], [8.179, 6.964, 23.562], [1.146, 0.657, 19.914], [1.125, 4.341, 18.459], [2.862, 1.788, 20.124], [4.68, 1.717, 23.558], [4.679, 3.183, 22.169], [4.537, 0.565, 19.714], [9.998, 9.779, 20.334], [9.93, 8.117, 23.996], [5.711, 4.398, 13.909], [8.278, 0.583, 19.834], [6.428, 8.12, 23.984], [4.869, 6.067, 19.784], [4.68, 6.969, 23.553], [10.081, 1.896, 20.354], [6.428, 2.869, 23.993], [4.079, 10.141, 17.872], [1.176, 3.18, 22.169], [9.927, 5.675, 23.932], [8.186, 8.429, 22.171], [9.953, 8.569, 18.608], [9.925, 4.299, 22.462], [9.926, 2.867, 23.989], [8.511, 0.5, 14.674], [9.834, 4.519, 20.298], [8.186, 5.84, 19.81], [2.926, 4.3, 22.462], [4.904, 2.255, 18.688], [2.933, 8.119, 23.983], [2.874, 8.478, 18.568], [9.933, 0.427, 23.941], [9.949, 3.035, 18.721], [6.17, 6.843, 13.809], [2.927, 2.868, 23.989], [2.933, 9.552, 22.458], [8.185, 0.453, 21.984], [4.681, 5.704, 21.976], [8.089, 9.366, 18.706], [1.178, 1.716, 23.561], [2.934, 0.428, 23.926], [6.581, 5.833, 18.179], [7.117, 8.96, 16.319], [2.944, 9.729, 20.27], [6.361, 3.692, 18.267], [6.43, 4.301, 22.463], [8.176, 3.176, 22.169], [1.177, 6.966, 23.56], [6.72, 7.284, 20.121], [7.708, 2.351, 19.061], [8.177, 5.704, 21.98], [1.155, 5.828, 19.844], [6.108, 3.138, 16.254], [1.169, 9.758, 18.386], [1.175, 0.457, 21.98], [2.903, 6.945, 19.935], [6.436, 9.552, 22.458], [6.73, 7.949, 18.129], [9.988, 9.501, 16.347], [5.068, 4.314, 12.21], [4.692, 0.962, 15.277], [4.866, 2.711, 15.015], [3.446, 3.253, 15.774], [1.511, 6.937, 16.002], [7.688, 5.472, 15.478], [2.613, 8.41, 16.477], [1.147, 7.184, 18.039], [4.259, 4.89, 9.838], [2.116, 0.328, 15.946], [8.624, 4.439, 17.958], [1.171, 7.482, 14.225], [6.835, 9.279, 13.683], [9.129, 7.858, 14.213], [4.526, 2.678, 12.875], [9.947, 7.061, 19.997], [0.478, 0.64, 16.686], [1.33, 1.896, 18.11], [8.834, 5.696, 16.718], [4.612, 8.822, 15.001], [8.2, 9.35, 14.938], [10.44, 5.966, 16.088], [9.617, 0.951, 18.105], [4.76, 7.682, 18.43], [3.738, 9.978, 16.038]]}, "structure_after_r2SCAN": {"cell_angstrom": [10.5, 10.5, 29.0], "elements": "O O Si O O O O Si O O O Si O O O Si O Si Si O O O O O O O Si O Si Si O O O Si O O Si O Si O Si O O O O Si O O Si O Si O O O O Si O O Si O O Si Si O O Si Si O Si Si O O O O Hf O O O O O O O O O Hf Hf O Hf Hf O O Hf O Hf O O O Hf O Hf Hf O O O O O O Hf Hf O O O Hf Hf O O Hf O Hf O O Hf O O O Hf O O O O Hf Hf O Hf O O O Hf O O O O Hf Hf O Al O W O W O O O Al O O O O O O O W O Al O W O O O Al", "tags": "10001001100001100100101100100110101011111001100111110011100001001111001122121112221222121112211211212121222122111212121122221221111222112111212111111111111111111111111111", "positions_angstrom": [[6.465, 9.172, 9.676], [10.329, 9.98, 5.229], [3.38, 1.358, 5.932], [6.757, 5.049, 8.126], [0.878, 9.493, 9.65], [6.169, 8.656, 5.428], [4.841, 9.188, 7.611], [3.786, 9.362, 11.52], [7.991, 4.575, 12.759], [3.032, 5.545, 5.004], [8.821, 7.913, 5.305], [7.364, 7.682, 5.972], [7.902, 3.769, 6.157], [7.626, 6.89, 9.91], [3.519, 1.942, 10.29], [0.332, 0.782, 6.047], [10.494, 8.426, 7.337], [4.336, 2.068, 8.868], [10.331, 9.633, 8.426], [9.469, 2.91, 8.153], [9.308, 4.274, 10.487], [4.723, 3.605, 8.753], [3.03, 5.473, 15.315], [5.522, 0.954, 8.974], [10.488, 4.592, 6.449], [1.016, 7.548, 5.038], [10.267, 3.49, 9.441], [3.54, 8.05, 5.666], [9.413, 3.357, 6.592], [5.798, 8.212, 13.358], [10.048, 2.897, 12.567], [0.295, 0.471, 7.651], [0.478, 2.272, 10.232], [10.304, 8.426, 5.707], [4.839, 8.279, 12.054], [1.853, 0.997, 5.611], [0.786, 9.384, 11.248], [9.017, 6.912, 17.358], [3.506, 1.716, 11.881], [4.942, 6.398, 9.275], [0.519, 1.84, 11.805], [9.912, 2.078, 5.725], [6.963, 6.157, 5.668], [6.087, 4.772, 10.787], [0.894, 4.569, 8.926], [3.625, 4.202, 5.77], [1.872, 6.428, 7.169], [2.246, 9.061, 11.845], [7.671, 8.308, 9.088], [3.903, 9.561, 9.937], [6.448, 5.811, 9.529], [0.15, 0.254, 11.877], [3.558, 1.579, 7.539], [3.666, 2.724, 5.08], [3.529, 4.73, 11.344], [5.186, 9.861, 9.016], [4.103, 0.27, 12.255], [4.324, 0.111, 5.465], [2.386, 6.914, 5.685], [5.187, 4.408, 6.137], [7.48, 7.823, 7.572], [10.523, 7.131, 12.992], [4.714, 9.126, 6.01], [2.556, 3.998, 6.993], [10.425, 8.093, 11.7], [9.435, 4.336, 12.108], [7.067, 5.339, 13.842], [2.015, 1.973, 12.413], [6.7, 4.818, 6.514], [1.29, 4.928, 7.405], [10.356, 5.589, 12.567], [8.902, 9.366, 9.137], [6.831, 5.469, 23.434], [1.581, 8.223, 21.674], [3.365, 3.081, 18.209], [1.573, 5.496, 21.482], [6.745, 10.158, 19.709], [4.838, 4.474, 17.912], [6.868, 4.346, 19.825], [5.085, 8.225, 21.662], [5.084, 0.25, 21.477], [6.832, 0.219, 23.43], [10.812, 1.734, 15.178], [3.329, 5.471, 23.428], [10.334, 9.343, 21.971], [8.579, 1.506, 23.066], [3.235, 4.273, 19.86], [8.58, 6.755, 23.064], [1.557, 0.446, 19.416], [1.52, 4.116, 17.965], [3.254, 1.586, 19.588], [5.081, 1.508, 23.06], [5.08, 2.974, 21.671], [4.933, 0.364, 19.229], [10.406, 9.583, 19.841], [10.331, 7.908, 23.498], [5.699, 4.387, 13.827], [8.678, 0.384, 19.344], [6.829, 7.911, 23.486], [5.237, 5.863, 19.318], [5.081, 6.76, 23.055], [10.492, 1.683, 19.851], [6.829, 2.66, 23.495], [4.418, 9.949, 17.405], [1.577, 2.971, 21.671], [10.328, 5.466, 23.434], [8.587, 8.22, 21.673], [10.34, 8.352, 18.145], [10.326, 4.09, 21.964], [10.328, 2.658, 23.491], [8.724, 0.425, 14.325], [10.23, 4.316, 19.804], [8.585, 5.668, 19.358], [3.328, 4.091, 21.964], [5.349, 2.053, 18.255], [3.334, 7.91, 23.485], [3.243, 8.262, 18.1], [10.334, 0.218, 23.443], [10.327, 2.838, 18.238], [6.386, 6.698, 13.328], [3.328, 2.66, 23.491], [3.334, 9.343, 21.96], [8.586, 0.244, 21.486], [5.082, 5.495, 21.478], [8.507, 9.161, 18.252], [1.579, 1.507, 23.063], [3.335, 0.219, 23.428], [6.956, 5.662, 17.784], [7.38, 8.922, 15.961], [3.327, 9.525, 19.783], [6.779, 3.509, 17.864], [6.831, 4.092, 21.965], [8.577, 2.967, 21.671], [1.578, 6.757, 23.062], [7.113, 7.109, 19.69], [8.126, 2.172, 18.631], [8.578, 5.494, 21.482], [1.556, 5.591, 19.358], [6.491, 2.926, 15.838], [1.534, 9.54, 17.881], [1.576, 0.248, 21.482], [3.268, 6.753, 19.47], [6.838, 9.343, 21.96], [7.096, 7.771, 17.721], [10.281, 9.354, 15.849], [4.993, 4.343, 12.153], [4.988, 0.836, 14.912], [5.058, 2.594, 14.832], [3.743, 2.988, 15.884], [1.862, 6.672, 15.551], [7.836, 5.481, 15.2], [2.972, 8.139, 16.009], [1.526, 6.93, 17.568], [4.21, 4.909, 9.788], [2.442, 0.076, 15.445], [8.983, 4.243, 17.472], [1.425, 7.281, 13.831], [7.167, 9.118, 13.264], [9.352, 7.681, 13.979], [4.535, 2.663, 12.784], [10.347, 6.858, 19.533], [0.818, 0.459, 16.185], [1.677, 1.668, 17.604], [9.165, 5.53, 16.267], [4.984, 8.678, 14.631], [8.479, 9.267, 14.599], [10.781, 5.702, 15.64], [9.944, 0.783, 17.574], [5.127, 7.49, 17.98], [4.057, 9.783, 15.614]]}, "run_times": ["melt and quench of 2 cells with the learned potential PET-MAD, 64 runs (170 atoms): 2,884 to 5,459 s each on 4 vCPUs (AMD EPYC).", "r²SCAN relaxation, 127 runs (170 atoms): 126 to 1,342 s each on 16 vCPUs (AMD EPYC, Intel Xeon).", "HSE06 single point, 4 runs (170 atoms): 478 to 1,537 s each on 16 vCPUs (AMD EPYC, Intel Xeon)."]}